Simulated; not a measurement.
{"formula": "YMgZr2", "space_group": "P4mm", "property": "relaxed structure and formation energy", "method": {"name": "r²SCAN", "program": "dft", "known_error": "On alloys and other crystals with few anions or none in our tests, it missed measured formation enthalpies by 0.05 eV per atom and volumes by 1.5% on average. Its competing phases and elements may have used any of our builds. Put on one zero, their energies agreed within 0.13 meV per atom in nine of ten, but about one magnetic run in fifty ended in another state."}, "notes": ["A learned potential took the relaxation's first steps, and DFT finished it. No distortion of lower symmetry was looked for, except any that an order of spins or orbitals brings, so the crystal may be unstable against one.", "The hull is built from a list of measured and predicted phases of these elements, in the same method. Most of those were relaxed by a learned potential and then loosely by DFT, which in a few left the potential's cell as it was.", "In our tests the cohesive energies of 22 transition metals missed by 0.4 eV per atom on average, and a compound carries its elements' errors in proportion.", "The states at the Fermi level are averaged over about 0.1 eV.", "A label such as Zr1 counts that element's sites, in the structure's order.", "The formation energy is relative to hcp Y (ferromagnetic in r²SCAN, unlike the real metal; the moments lower that metal by about 40 meV per Y atom), hcp Mg and ω-Zr (lower in r²SCAN than its usual form).", "Our list of phases has no other structure of this formula, so none was compared."], "caution": "Some of these results are doubtful; see the notes after them.", "structure": {"cell": {"a": 3.258, "c": 9.525}, "sites": [["Y", "1a", 0, 0, 0], ["Mg", "1b", 0.5, 0.5, 0.2657], ["Zr", "1a", 0, 0, 0.5075], ["Zr", "1b", 0.5, 0.5, 0.7336]], "relaxed_in": "r²SCAN", "before_relaxation": {"source": "a calculated one from the Alexandria database", "space_group": "P4mm", "cell": {"a": 3.273, "c": 9.352}, "sites": [["Y", "1a", 0, 0, 0], ["Mg", "1b", 0.5, 0.5, 0.2682], ["Zr", "1a", 0, 0, 0.5098], ["Zr", "1b", 0.5, 0.5, 0.7402]]}}, "values": {"formation_energy_eV_per_atom": 0.047, "energy_above_hull_meV_per_atom": 103, "cohesive_energy_eV_per_atom": 4.26, "band_gap_eV": 0.0, "states_at_fermi_level_per_eV_per_atom": 1.03, "unenhanced_sommerfeld_coefficient_mJ_per_K2_per_mol_of_atoms": 2.42, "density_g_per_cm3": 4.85, "volume_Å3_per_atom": 25.28, "magnetic_order": "ferromagnetic", "kind_of_order_is_decided_in_this_method": false, "net_moment_μB_per_formula_unit": 0.42, "dimensions_of_bonding": 3, "is_polar": true, "nearest_neighbours_Å": {"Zr–Zr": 3.15, "Mg–Zr": 3.26, "Y–Y": 3.26}, "neighbours": {"Y": "4 Y at 3.26 Å, 4 Mg at 3.42 Å and 4 Zr at 3.43 Å [cuboctahedron]", "Mg": "4 Zr at 3.26 Å, 4 Mg at 3.26 Å and 4 Y at 3.42 Å [cuboctahedron]", "Zr1": "8 Zr (4 at 3.15 and 4 at 3.26 Å) and 4 Mg at 3.26 Å [cuboctahedron]", "Zr2": "8 Zr (4 at 3.15 and 4 at 3.26 Å) and 4 Y at 3.43 Å [cuboctahedron]"}, "lowest_mixture_of_other_formulas": [{"formula": "YMg", "space_group": "Pm-3m", "share_of_atoms": 0.5, "formation_energy_eV_per_atom": -0.112, "structure_is_from": "the Materials Project"}, {"formula": "Zr", "share_of_atoms": 0.5}], "energy_above_that_mixture_meV_per_atom": 103}, "notes_on_the_results": {"notes": ["The magnetic order is undecided, since the lowest states are too close to rank with confidence. DFT often gives a metal weak moments that the real one lacks, so this one's may not be real."]}, "run_times": {"relaxation_and_ground_state": ["The learned potential PET-MAD, first guess at the structure, which DFT may not use (4 atoms): 10 s on 4 vCPUs (Intel Xeon).", "r²SCAN single point, 9 runs: from 7 s (4 atoms, 324 k-points, light settings) to 20 s (8 atoms, 192 k-points, spin-polarised, light settings) on 4 vCPUs (AMD EPYC), summing to 1.8 min.", "r²SCAN relaxation (4 atoms, 384 k-points, spin-polarised, 6 steps): 30 s on 4 vCPUs (AMD EPYC).", "r²SCAN relaxation, 2 runs (4 atoms, 2,000 k-points): 21 s (8 steps) and 32 s (spin-polarised, 5 steps) on 16 vCPUs (AMD EPYC).", "r²SCAN single point with band energies (4 atoms, 2,000 k-points, bands at 205 k-points, spin-polarised): 21 s on 16 vCPUs (AMD EPYC).", "Together these used 30 vCPU-minutes."]}}